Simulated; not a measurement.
{"formula": "Ta5Nb2Pt", "space_group": "C2/m", "property": "electric field gradients and quadrupole couplings", "method": {"name": "r²SCAN", "program": "dft", "known_error": "These runs use's own PAW data, which differ from the ground state's."}, "notes": ["The gradients are for atoms at rest. Vzz is the tensor's principal value of largest size. A coupling is the size of eQVzz/h, for the isotope's tabulated quadrupole moment Q (Stone, IAEA, INDC(NDS)-0833, 2021). A site's number counts its element's sites in the structure's order.", "Spin–orbit coupling is left out, which can move the gradients at and beside Ta and Pt. In our tests it moved some heavy elements' by next to nothing, and Bi's in Bi₂Se₃ by over half.", "We haven't compared a gradient at Pt with measurement, so the known error doesn't cover it."], "caution": "Some of these results are doubtful; see the notes after them.", "structure": {"cell": {"a": 10.863, "b": 9.131, "c": 2.867, "beta": 99.56}, "sites": [["Ta", "2a", 0, 0, 0], ["Ta", "8j", 0.1266, 0.2485, 0.7404], ["Nb", "4i", 0.2511, 0, 0.4911], ["Pt", "2b", 0, 0.5, 0]], "relaxed_in": "r²SCAN", "starting_structure": "a calculated one from the Alexandria database"}, "values": {"sites": {"Ta1": {"Vzz_1e21_V_per_m2": -3.64, "asymmetry": 0.86, "isotope": "181Ta", "quadrupole_coupling_size_MHz": 279, "highest_NQR_line_MHz": 55.0}, "Ta2": {"Vzz_1e21_V_per_m2": 15.5, "asymmetry": 0.11, "isotope": "181Ta", "quadrupole_coupling_size_MHz": 1185, "highest_NQR_line_MHz": 254}, "Nb": {"Vzz_1e21_V_per_m2": 6.02, "asymmetry": 0.1, "isotope": "93Nb", "quadrupole_coupling_size_MHz": 46.6, "highest_NQR_line_MHz": 7.76}, "Pt": {"Vzz_1e21_V_per_m2": 8.71, "asymmetry": 0.16, "Vzz_axis": "towards a neighbouring Pt"}}}, "ground_state": {"method": "r²SCAN", "program": "dft", "energy_above_hull_meV_per_atom": 68, "magnetic_order": "none"}, "notes_on_the_results": {"notes": ["By Löwdin's projections in the DFT code, Pt's d orbitals hold 8.80 electrons, and dxy + dx²−y² − (dxz + dyz)/2 − dz² is −0.03, with z along the axis of Vzz. These counts move charge from anions to cations, so they compare only between sites with like neighbours, and to about 0.03 electron. A positive imbalance makes Vzz more positive, but uneven p orbitals, which aren't counted, often outweigh it.", "The gradient at Pt is what is left of large parts that cancel.", "At Ta1, Ta2 and Nb, a coarser mesh of k-points may change the gradient by up to a quarter, or by 0.04 × 10²¹ V/m² where it is small.", "Where the asymmetry is near 1, Vzz's sign and axis say little."]}, "run_times": {"this_property": ["r²SCAN single point with electric field gradients (8 atoms, 3,024 k-points): 1.7 min on 16 vCPUs (Intel Xeon).", "r²SCAN single point with electric field gradients on a coarser k-mesh as a check (8 atoms, 1,440 k-points): 1.9 min on 4 vCPUs (Intel Xeon).", "r²SCAN single point (8 atoms, 704 k-points): 12 s on 16 vCPUs (AMD EPYC).", "Together these used 38 vCPU-minutes."]}}